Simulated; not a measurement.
{"formula": "BaCrSe3", "space_group": "C222_1", "property": "altermagnetism and spin splitting", "method": {"name": "r²SCAN+rVV10", "program": "dft", "known_error": "Its classing of a given order agreed with a second analysis for all 137 antiferromagnets in our tests, so it is as sure as the calculated order and structure."}, "notes": ["These values belong to the calculated collinear order, which may well not be the real one, and another order would have others.", "The remaining notes are on the crystal's structure and ground state.", "Without a U, r²SCAN+rVV10 can turn an insulating sulfide or selenide with moments into a metal, as r²SCAN did GaV₄S₈ in our tests, though most such metals had no gap in HSE06 either.", "r²SCAN+rVV10 can give a metal moments that are too large, or that the real one lacks, and can choose the wrong order."], "structure": {"cell": {"a": 6.524, "b": 12.712, "c": 5.982}, "sites": [["Ba", "4b", 0, 0.1668, 0.25], ["Cr", "4a", 0.5119, 0, 0], ["Se", "4b", 0, 0.6592, 0.25], ["Se", "8c", 0.2589, 0.4129, 0.2549]], "relaxed_in": "r²SCAN+rVV10", "starting_structure": "a calculated one from the Alexandria database"}, "values": {"is_altermagnet": false, "largest_spin_moment_within_a_sphere_μB": 2.68, "best_other_order_less_best_altermagnet_meV_per_magnetic_atom": -33}, "ground_state": {"method": "r²SCAN+rVV10", "program": "dft", "energy_above_hull_meV_per_atom": 58, "magnetic_order": "antiferromagnetic"}, "notes_on_the_results": {"notes": ["In the calculated order, spins are opposed in all of the Cr–Cr pairs at 3.00 Å. The real crystal's pattern can be another.", "It isn't an altermagnet, since a translation takes one spin's atoms to the other's, which makes the two spins' bands the same at every k-point. Of the orders that were searched, the best altermagnet lies 33 meV per Cr higher. That compares the best order of each sort on the structure and k-points of the search's rougher runs, and so leaves out what each gains by relaxing. The two oppose about the same shares of the near pairs of spins, so a list of orders by those shares may show them as one."]}}